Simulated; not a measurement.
{"film": "amorphous In–Ga–Zn oxide (In:Ga:Zn = 5:1:6)", "defect": "one added H", "method": "Plane-wave PAW DFT in VASP 6.6.1, with the potentials In_d, Ga_d_GW, Zn, O and H, at 450 eV, in a periodic amorphous cell of about 72 metal atoms, made self-consistent at the one k-point (¼, ¼, ¼). Each run begins with a rough one in PBEsol, which in a charged cell gives a BRMIX warning, as it starts from neutral atoms. Every run is a single point at a structure that r²SCAN relaxed in our DFT code, in a cell that a learned potential had quenched. A defect's structure is a minimum from a search about one site. It needn't be the lowest there, nor its charge the stable one. The cell has one defect for about 100 O, and a uniform background cancels any charge. Its O are matched to the perfect film's by the least movement, which also names any vacant site, and a distance from the defect is from the nearest of that site and its H. r²SCAN and LAK are meta-GGAs, and HSE06 is a screened hybrid. A quadrupole coupling, as NMR sees it, is C_Q = eQV_zz/h, where V_zz is the largest principal value in size of the electric field gradient at the nucleus, with the atoms at rest and no spin. η is that tensor's asymmetry, from 0 to 1, and near 1 the sign of C_Q means little. Q is 2.85783 for ²H, −25.58 for ¹⁷O, 772 for ¹¹⁵In, 107 for ⁷¹Ga and 122 for ⁶⁷Zn, in mb (Pyykkö, Mol. Phys. 116, 1328, 2018), the last good to 8%. The cores are frozen, so their polarisation is left out. The atoms described are any H, any hydroxyl's O, the nearest metal to any H on metal and, where electrons are trapped, the nearby metal or pair of metals whose spheres gain most s electrons in r²SCAN. Beside an H, those must also match the metals that hold the electrons in our DFT code. If that leaves no O or no metal, the most changed one is added, which is that within 4 Å whose 1s level the defect moves most, up or down. In, Ga and Zn count as bonded to O within 2.65, 2.35 and 2.5 Å, and to H within 2.45, 2.2 and 2.25, and H to O within 1.3.", "film's_making": "The film is modelled by 7 cubic, periodic and stoichiometric cells of 162 atoms, with no surface and no hydrogen of their own. A learned potential cooled each from a melt, at 10 K/ps from 1,900 to 700 K, at no pressure. 1 more of this film's cells was dropped for beginning to crystallise. r²SCAN relaxed the cells to zero pressure, though a cube keeps a shear stress of about 1 GPa, and aged them: it put a vacancy (neutral, and +2) or a proton at each O, or a hydride beside each metal atom, relaxed, undid that and relaxed again, and kept any form that was over 0.04 eV lower with no O–O or metal–metal bond. A wider search can still find lower ones. A sputtered or ALD film isn't made so, and its structure may differ.", "known_errors": "Against PySCF's r²SCAN with all electrons in 11 small molecules, the gradients at In, Ga and Zn were on average 10 to 12% too small with the usual potentials, and 2 to 4% with semicore ones, which free the next s and p shells. With either they were about 4% too small at O, and 3% too large at H. In four cells of amorphous InGaZnO₄, semicore potentials raised In's by 10%, Ga's by 9% and Zn's by 4%. No value here is corrected for that. In five defects' cells with the usual potentials, a cutoff of 600 eV or four k-points moved an element's in r²SCAN by under 1% on average. No larger cell was tried, and no second code has repeated a film.", "lab_check": "Against seven measured couplings of Zn, Ga and O in crystalline oxides and hydroxides, r²SCAN's median miss was 20%, which misses our bar of 15%, LAK's 20% and HSE06's 18%. r²SCAN's were 20 to 26% too small at three Ga, 43% at the one Zn, and up to 17% too large at three O. With semicore potentials, which we tried afterwards, its median miss was 18%. We found none at In or H, or in a film.", "series": "Quadrupole couplings: added H atoms in amorphous In–Ga–Zn oxide (In:Ga:Zn = 5:1:6)", "cell": {"name": "cell 7, site 139", "atoms_with_no_defect": "In30 Ga6 Zn36 O90", "side_Å": 12.73, "film's_density_g/cm³": 6.14}, "charge": "−1", "hydrogen_is": "H on metal", "atoms_within_4_Å_of_the_defect_or_described_below,_by_their_numbers_in_this_cell,_xyz_in_Å": "H 162: 0.00 0.00 0.00; In 25: 0.46 0.92 -1.56; In 24: -1.50 -1.05 0.98; O 139: -2.18 1.22 0.65; O 90: -0.26 -2.57 0.18; O 76: 0.66 -1.09 -2.36; O 146: 0.85 2.55 -0.14; Zn 58: -0.71 2.44 1.03; O 130: -2.47 -1.09 -0.99; Zn 55: -0.80 -2.23 -1.64; O 77: 2.64 0.48 -1.09; O 111: -0.61 -0.85 2.85; O 99: -1.62 1.43 -2.14; In 8: 2.32 -1.69 -1.05; Ga 30: -2.86 0.75 -1.01; Zn 70: 2.60 1.75 0.45; O 128: 2.55 0.56 1.98; O 140: -0.15 1.96 2.92; Ga 33: 1.50 1.22 3.33; Zn 41: -1.81 0.68 3.44; O 132: 0.57 2.23 -3.23; O 155: -3.17 -0.50 2.37", "about_this_form": ["This form came from a search for H on metal, which usually isn't the lowest at this charge: in r²SCAN a hydroxyl beside a metal–metal bond is often lower."], "nuclei": [{"nucleus": "²H of atom 162", "is": "an H on metal", "neighbours_(and_how_many_O_each_metal_has)": "In at 1.87 Å (5 O), In at 2.08 Å (6 O); nearest O at 2.58 and 2.59 Å", "C_Q_MHz": {"r²SCAN": 0.053, "LAK": 0.055, "HSE06": 0.054}, "η": {"r²SCAN": 0.08, "LAK": 0.08, "HSE06": 0.09}}, {"nucleus": "¹⁷O of atom 90", "is": "the most changed O within 4 Å", "neighbours_(and_how_many_O_each_metal_has)": "Zn at 1.93 Å (4 O), In at 2.13 Å (6 O), In at 2.20 Å (5 O)", "from_the_defect_Å": 2.59, "in_the_perfect_film": "Zn at 2.04 Å (4 O), In at 2.11 Å (6 O), In at 2.30 Å (6 O), In at 2.36 Å (6 O)", "moved_from_there_Å": 1.66, "in_the_perfect_film_in_r²SCAN": {"C_Q_MHz": -2.56, "η": 0.92}, "C_Q_MHz": {"r²SCAN": 2.38, "LAK": 2.12, "HSE06": 2.62}, "η": {"r²SCAN": 0.44, "LAK": 0.48, "HSE06": 0.4}}, {"nucleus": "¹¹⁵In of atom 25", "is": "the nearest metal to an H on metal", "neighbours": "O at 2.12, 2.17, 2.20, 2.21 and 2.27 Å; H at 1.87 Å; nearest metal Zn at 2.92 Å", "from_the_defect_Å": 1.87, "in_the_perfect_film": "O at 2.11, 2.13, 2.17, 2.19, 2.25 and 2.36 Å; nearest metal Zn at 2.89 Å", "moved_from_there_Å": 0.11, "in_the_perfect_film_in_r²SCAN": {"C_Q_MHz": 169, "η": 0.9}, "C_Q_MHz": {"r²SCAN": -203, "LAK": -204, "HSE06": -214}, "η": {"r²SCAN": 0.58, "LAK": 0.57, "HSE06": 0.58}}], "other_atoms_within_4_Å": {"columns": "the atom (and its neighbours), its distance from the defect in Å, C_Q in MHz in the perfect film in r²SCAN, the same here in r²SCAN, LAK and HSE06, and η here in r²SCAN", "rows": ["In 24 (6 O and 1 H, was 6 O) 2.08 252 265 263 281 0.54", "O 139 (InGaZn2) 2.58 3.77 -3.96 -3.87 -4.03 0.69", "O 76 (In3Zn) 2.68 -1.57 -1.21 -1.11 -1.31 0.20", "O 146 (InZn3) 2.69 -1.22 1.78 1.66 1.77 0.78", "Zn 58 (4 O) 2.74 13.2 16.2 16.7 16.5 0.41", "O 130 (InGaZn2) 2.87 -1.92 -2.11 -2.01 -2.16 0.27", "Zn 55 (4 O) 2.88 32.9 18.3 18.6 -18.8 0.97", "O 77 (In3Zn) 2.89 1.98 2.03 1.82 2.21 0.22", "O 111 (In3Zn) 3.03 -3.29 -3.62 -3.34 -3.86 0.97", "O 99 (In2GaZn) 3.04 -2.10 -2.21 -2.04 -2.35 0.60", "In 8 (5 O, was 6 O) 3.06 -167 214 212 224 0.56", "Ga 30 (4 O) 3.13 -13.9 10.9 11.0 11.2 0.94", "Zn 70 (4 O) 3.17 18.6 19.1 19.3 19.3 0.67", "O 128 (Ga2Zn) 3.28 5.42 5.40 4.98 5.63 0.66", "O 140 (InGaZn2, was GaZn2) 3.52 2.45 -1.51 -1.40 -1.61 0.90", "Ga 33 (4 O) 3.85 13.7 12.0 12.0 12.5 0.82", "Zn 41 (5 O) 3.95 23.2 22.8 23.4 23.0 0.91", "O 132 (In2Zn2) 3.96 2.70 3.11 2.90 3.34 0.17", "O 155 (In3Zn) 3.99 -3.07 -3.13 -2.96 -3.31 0.22"]}, "run_times": ["r²SCAN ground state, with core levels and field gradients, in VASP, 2 runs (162 to 163 atoms): 570 to 623 s each on 16 vCPUs (AMD EPYC, Intel Xeon).", "LAK ground state, with core levels and field gradients, in VASP (163 atoms): 1,018 s on 16 vCPUs (AMD EPYC).", "HSE06 ground state, with core levels and field gradients, in VASP (163 atoms): 4,331 s on 16 vCPUs (Intel Xeon)."]}